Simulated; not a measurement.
{"material": "amorphous SiO₂/largely crystalline HfO₂ with an oxide layer of 75% Lu and 25% Dy", "family": "dipole layers between amorphous silica and largely crystalline hafnia", "design": {"dopant": "Dy", "codopant": "Lu", "share": 75}, "added_cations_1e14_per_cm2": {"Dy": 1.81, "Lu": 5.44}, "method": "Learned potentials made this structure. NEP89 quenched the two films, and PET-MAD relaxed them, and then, with every mass set to 25 u, melted the middle of the stack at 5000 K, held it at 3200 K for 4.5 ps, cooled it to 1400 K in 9 ps and then to 100 K, and relaxed it. r²SCAN in our DFT code at 500 eV (PAW, Γ point, dipole correction) then relaxed it for up to 12 steps, towards 0.12 eV/Å. Atoms tagged 0 stayed where the potentials put them, and those tagged 2 moved as one body. The undoped stacks' and crystalline oxides' values were calculated beforehand in our DFT code, with the same PAW files. A threshold shift is the vacuum step of a blank, which is the same stack with a layer of HfO₂, less this stack's. The learned potential is poor for open 4f shells, so it melted Y in place of Dy, and only the DFT relaxation tells the two apart. There Dy is trivalent, with its 4f electrons held in the core, so their levels are left out of the gap.", "check_against_measurements": "This method missed its check: for six elements, differences between mean shifts were 0.32 V off, where 0.25 was allowed and predicting no change gives 0.44. That supports a large change's direction, and not its size. The other quantities are unchecked. Measured with Dy alone, in other stacks: about −0.25 V from a 1 nm cap, of which an unknown share reached the interface (Van Elshocht et al., Journal of Vacuum Science and Technology B 27, 209, 2009). No measured shift was compared for Lu.", "limits": "There is no silicon channel, gate metal or fixed charge, and the layer was put at the interface by hand. The potentials have no explicit long-range electrostatics. PET-MAD's energies favour large dipoles more than r²SCAN's do, so it probably exaggerates differences between layers. The slab's free faces can set its gap. The melt's height is fixed by an assumed volume for each oxide, which the added thickness mostly repeats.", "note": "This is one small glass. Its step scatters from glass to glass by 0.6 to 1.2 V, depending on the layer, so only the mean of many is a prediction. A state's shares are as our DFT code divides it among the atoms, and another division would give other shares.", "caution": "Some of these results are doubtful; see the notes after them.", "zero_of_the_shifts": "The blank only adds HfO₂ to HfO₂, which should shift nothing, yet its vacuum step lies 0.26 ± 0.05 V from that of the stack with no layer, for an unknown cause. So the zero of these shifts is unsure by about that much, and those from the blank were mostly more negative than the measured ones.", "threshold_shift_of_all_cells_V": {"mean": -0.384, "standard_error": 0.072, "cells": 127, "mean_from_the_stack_with_no_layer": -0.117}, "r2SCAN": {"vacuum_step_hafnia_less_silica_eV": -0.813, "slab_gap_eV": 4.26, "highest_filled_state_shares": {"O": 0.95, "Si": 0.0, "Hf": 0.03, "Lu": 0.0, "Dy": 0.01}, "lowest_empty_state_shares": {"O": 0.39, "Si": 0.0, "Hf": 0.6, "Lu": 0.0, "Dy": 0.0}, "threshold_shift_V": -0.978, "largest_force_left_eV_per_angstrom": 0.076, "dopants": {"Dy": {"effective_coordination_number": 4.54, "oxygen_bond_angstrom": 2.255, "share_of_its_oxygens_on_Si": 0.27, "share_of_its_oxygens_on_Hf": 0.73}, "Lu": {"effective_coordination_number": 4.7, "oxygen_bond_angstrom": 2.168, "share_of_its_oxygens_on_Si": 0.64, "share_of_its_oxygens_on_Hf": 0.44}}, "Si_O_Si_bridges": 40, "oxygens_on_one_Si": 16, "O_O_bonds": 0}, "structure_from_the_learned_potentials": {"cell_angstrom": [10.5, 10.5, 29.0], "elements": "O O Si O Si O Si O O O O Si O Si O O Si O O O O O O Si O O O O Si O O O Si Si Si O O Si O O Si O Si O O Si Si O O Si O Si Si O Si Si O O O O O O O O O O O Si O O Si Si Hf O O Hf O Hf Hf O O O O O O Hf O Hf O O O O O Hf Hf O Hf Hf O O Hf Hf O O Hf Hf Hf O O Hf O Hf O O O O O O Hf Hf O O O Hf O Hf O O O O O O O O O O O O Hf O O O Hf Hf Lu O O O O Dy O Lu O Dy O Lu Lu O O O Lu O Lu O", "tags": "11100011000100101010111111001111011110100100110001010000101110011011010122222211221222221121222212211121121121211122221212121121112111112112112111111111111111111111", "positions_angstrom": [[6.695, 3.586, 10.576], [4.58, 8.466, 14.375], [2.445, 7.924, 10.726], [10.055, 2.446, 8.895], [4.059, 4.326, 5.945], [10.076, 6.903, 7.737], [4.99, 6.426, 10.488], [3.053, 0.322, 12.846], [9.13, 8.247, 5.858], [6.52, 6.773, 7.7], [8.006, 0.011, 5.79], [5.459, 1.401, 15.037], [5.602, 4.932, 5.879], [1.937, 6.441, 5.637], [0.858, 0.129, 11.28], [5.473, 0.71, 6.528], [6.053, 9.08, 14.164], [7.048, 4.171, 7.932], [8.107, 7.991, 9.687], [9.766, 10.467, 7.643], [5.594, 5.75, 11.829], [5.568, 7.821, 9.866], [3.019, 9.418, 10.433], [2.263, 10.026, 11.777], [4.864, 2.792, 8.905], [6.973, 8.548, 15.478], [3.003, 5.303, 5.099], [2.064, 6.485, 7.263], [9.688, 1.037, 14.296], [6.718, 8.653, 12.786], [2.115, 3.088, 9.387], [6.092, 0.253, 14.112], [3.913, 1.186, 6.372], [10.095, 1.101, 11.428], [5.992, 3.926, 9.169], [4.584, 0.553, 16.116], [1.898, 8.381, 12.243], [9.46, 9.825, 6.153], [5.141, 5.293, 9.366], [7.665, 1.368, 7.985], [1.809, 9.397, 5.895], [9.029, 0.566, 10.234], [6.841, 5.403, 6.877], [6.835, 9.361, 7.904], [9.135, 0.798, 12.712], [0.548, 3.333, 9.849], [6.793, 7.977, 8.759], [0.389, 10.054, 5.37], [3.007, 0.001, 5.662], [6.718, 4.137, 14.693], [3.948, 2.685, 5.653], [3.342, 2.945, 8.358], [1.074, 7.456, 8.098], [0.328, 6.162, 5.332], [9.141, 1.09, 8.659], [9.542, 6.713, 6.21], [6.572, 2.581, 15.33], [3.537, 4.511, 7.426], [2.75, 4.697, 14.251], [6.962, 3.851, 13.132], [1.207, 7.527, 9.728], [3.166, 1.264, 7.817], [1.465, 8.93, 7.458], [8.122, 5.579, 11.461], [3.426, 6.689, 10.815], [2.218, 7.992, 5.133], [8.651, 0.646, 15.502], [6.872, 4.702, 11.77], [8.254, 5.712, 6.097], [0.167, 2.601, 11.306], [6.946, 0.243, 7.034], [3.258, 3.428, 15.11], [9.846, 8.846, 23.463], [2.842, 2.349, 21.895], [8.091, 4.753, 23.89], [8.094, 0.939, 22.375], [9.84, 2.351, 21.892], [4.593, 0.939, 22.378], [4.326, 4.996, 18.091], [8.077, 1.312, 20.219], [2.842, 7.597, 21.878], [1.094, 9.991, 23.895], [0.877, 6.479, 20.279], [8.097, 9.995, 23.896], [9.844, 5.07, 22.075], [6.344, 8.848, 23.467], [6.342, 10.324, 22.086], [1.095, 6.185, 22.358], [4.467, 3.521, 19.422], [9.89, 9.254, 18.23], [4.59, 9.995, 23.901], [4.26, 2.336, 14.367], [9.849, 7.597, 21.875], [2.844, 3.602, 23.476], [6.343, 3.606, 23.471], [8.091, 2.309, 23.847], [2.999, 2.086, 19.743], [9.842, 3.604, 23.474], [9.845, 10.324, 22.08], [4.551, 6.405, 20.151], [8.335, 9.505, 16.816], [8.715, 2.74, 16.56], [4.595, 2.307, 23.851], [7.292, 2.968, 17.864], [6.375, 7.355, 19.58], [1.094, 0.938, 22.374], [10.069, 2.001, 19.651], [9.818, 8.514, 15.679], [1.094, 7.549, 23.834], [9.407, 7.806, 19.622], [1.094, 4.747, 23.892], [0.392, 4.86, 18.544], [2.3, 8.596, 18.553], [6.312, 5.515, 18.447], [6.344, 5.071, 22.07], [8.096, 7.555, 23.829], [6.339, 2.35, 21.891], [2.845, 5.068, 22.078], [2.69, 7.166, 19.786], [8.094, 6.188, 22.356], [3.006, 0.876, 18.206], [4.595, 4.752, 23.892], [7.704, 7.737, 17.949], [2.843, 8.846, 23.466], [1.177, 0.988, 20.318], [0.832, 8.187, 16.951], [1.089, 2.304, 23.848], [5.144, 8.958, 19.044], [6.951, 0.085, 17.76], [4.757, 0.94, 20.277], [6.346, 7.6, 21.877], [4.653, 6.807, 16.958], [9.794, 1.619, 17.772], [0.076, 5.915, 13.192], [1.396, 3.262, 19.243], [2.456, 5.686, 18.419], [4.597, 7.554, 23.829], [8.087, 6.324, 20.244], [6.529, 0.048, 19.646], [2.844, 10.322, 22.082], [0.51, 0.117, 14.287], [9.76, 2.647, 14.538], [4.594, 6.186, 22.357], [3.803, 9.788, 17.582], [0.545, 4.456, 14.694], [2.362, 9.41, 16.185], [10.322, 4.214, 16.756], [5.612, 5.292, 14.901], [1.891, 2.586, 15.294], [3.71, 6.618, 14.997], [10.304, 6.764, 18.054], [8.054, 9.227, 11.395], [7.955, 4.693, 15.594], [7.029, 3.711, 19.737], [7.728, 8.963, 20.124], [0.258, 7.93, 13.825], [2.511, 0.594, 14.842], [9.357, 3.928, 19.478], [3.889, 3.923, 16.512], [9.657, 8.288, 12.098], [9.919, 6.329, 11.164], [1.485, 6.885, 15.509], [6.798, 6.483, 16.439], [0.275, 4.866, 9.931]]}, "structure_after_r2SCAN": {"cell_angstrom": [10.5, 10.5, 29.0], "elements": "O O Si O Si O Si O O O O Si O Si O O Si O O O O O O Si O O O O Si O O O Si Si Si O O Si O O Si O Si O O Si Si O O Si O Si Si O Si Si O O O O O O O O O O O Si O O Si Si Hf O O Hf O Hf Hf O O O O O O Hf O Hf O O O O O Hf Hf O Hf Hf O O Hf Hf O O Hf Hf Hf O O Hf O Hf O O O O O O Hf Hf O O O Hf O Hf O O O O O O O O O O O O Hf O O O Hf Hf Lu O O O O Dy O Lu O Dy O Lu Lu O O O Lu O Lu O", "tags": "11100011000100101010111111001111011110100100110001010000101110011011010122222211221222221121222212211121121121211122221212121121112111112112112111111111111111111111", "positions_angstrom": [[6.736, 3.611, 10.57], [4.726, 8.618, 14.412], [2.517, 7.984, 10.696], [10.055, 2.446, 8.895], [4.059, 4.326, 5.945], [10.076, 6.903, 7.737], [5.022, 6.435, 10.498], [3.192, 0.449, 12.71], [9.13, 8.247, 5.858], [6.52, 6.773, 7.7], [8.006, 0.011, 5.79], [5.682, 1.504, 15.041], [5.602, 4.932, 5.879], [1.937, 6.441, 5.637], [0.946, 0.209, 11.194], [5.473, 0.71, 6.528], [6.218, 9.184, 14.193], [7.048, 4.171, 7.932], [8.112, 7.985, 9.678], [9.766, 10.467, 7.643], [5.696, 5.786, 11.814], [5.566, 7.827, 9.851], [3.085, 9.464, 10.334], [2.371, 10.131, 11.677], [4.876, 2.793, 8.91], [7.152, 8.666, 15.491], [3.003, 5.303, 5.099], [2.064, 6.485, 7.263], [9.888, 1.124, 14.274], [6.843, 8.691, 12.816], [2.125, 3.095, 9.366], [6.306, 0.352, 14.111], [3.913, 1.186, 6.372], [10.166, 1.151, 11.402], [5.998, 3.933, 9.178], [4.808, 0.658, 16.113], [2.006, 8.506, 12.204], [9.46, 9.825, 6.153], [5.13, 5.289, 9.382], [7.665, 1.368, 7.985], [1.809, 9.397, 5.895], [9.069, 0.584, 10.241], [6.841, 5.403, 6.877], [6.835, 9.361, 7.904], [9.267, 0.855, 12.725], [0.562, 3.359, 9.809], [6.793, 7.977, 8.759], [0.389, 10.054, 5.37], [3.007, 0.001, 5.662], [6.909, 4.222, 14.7], [3.948, 2.685, 5.653], [3.357, 2.946, 8.35], [1.074, 7.456, 8.098], [0.328, 6.162, 5.332], [9.141, 1.09, 8.659], [9.542, 6.713, 6.21], [6.785, 2.68, 15.38], [3.537, 4.511, 7.426], [2.981, 4.798, 14.258], [7.027, 3.866, 13.138], [1.265, 7.541, 9.725], [3.166, 1.264, 7.817], [1.465, 8.93, 7.458], [8.249, 5.535, 11.509], [3.469, 6.729, 10.864], [2.218, 7.992, 5.133], [8.886, 0.757, 15.513], [6.952, 4.711, 11.772], [8.254, 5.712, 6.097], [0.204, 2.663, 11.282], [6.946, 0.243, 7.034], [3.487, 3.523, 15.113], [10.109, 9.03, 23.474], [3.106, 2.533, 21.905], [8.354, 4.937, 23.901], [8.358, 1.123, 22.386], [10.104, 2.535, 21.902], [4.856, 1.123, 22.389], [4.568, 5.114, 18.1], [8.344, 1.481, 20.226], [3.106, 7.781, 21.889], [1.357, 10.175, 23.906], [1.13, 6.662, 20.287], [8.36, 10.179, 23.907], [10.108, 5.254, 22.086], [6.608, 9.032, 23.478], [6.606, 10.508, 22.097], [1.359, 6.369, 22.369], [4.702, 3.666, 19.429], [10.131, 9.375, 18.218], [4.854, 10.179, 23.912], [4.5, 2.448, 14.354], [10.112, 7.781, 21.886], [3.108, 3.786, 23.487], [6.607, 3.79, 23.482], [8.355, 2.493, 23.858], [3.263, 2.212, 19.743], [10.106, 3.788, 23.484], [10.109, 10.508, 22.09], [4.809, 6.567, 20.158], [8.555, 9.612, 16.828], [8.954, 2.838, 16.564], [4.859, 2.491, 23.862], [7.57, 3.148, 17.878], [6.617, 7.523, 19.574], [1.357, 1.122, 22.384], [10.334, 2.161, 19.657], [10.021, 8.629, 15.67], [1.357, 7.733, 23.845], [9.669, 7.931, 19.63], [1.358, 4.931, 23.902], [0.665, 4.981, 18.509], [2.541, 8.712, 18.537], [6.554, 5.659, 18.449], [6.607, 5.255, 22.081], [8.36, 7.739, 23.84], [6.602, 2.534, 21.902], [3.109, 5.252, 22.088], [2.944, 7.317, 19.793], [8.358, 6.372, 22.367], [3.267, 0.983, 18.228], [4.859, 4.936, 23.903], [7.941, 7.867, 17.932], [3.107, 9.03, 23.477], [1.435, 1.146, 20.333], [1.052, 8.32, 16.942], [1.353, 2.488, 23.859], [5.404, 9.123, 19.026], [7.236, 0.265, 17.767], [5.017, 1.093, 20.296], [6.609, 7.784, 21.888], [4.883, 6.943, 16.962], [10.042, 1.749, 17.786], [0.301, 5.988, 13.172], [1.657, 3.382, 19.203], [2.712, 5.826, 18.437], [4.861, 7.738, 23.84], [8.334, 6.475, 20.248], [6.793, 0.22, 19.648], [3.107, 10.506, 22.093], [0.719, 0.212, 14.225], [9.99, 2.733, 14.503], [4.858, 6.37, 22.367], [4.027, 9.897, 17.571], [0.777, 4.532, 14.678], [2.56, 9.538, 16.169], [10.556, 4.32, 16.74], [5.821, 5.394, 14.929], [2.13, 2.658, 15.265], [3.902, 6.734, 15.036], [10.547, 6.886, 18.062], [8.148, 9.231, 11.382], [8.186, 4.788, 15.536], [7.353, 3.933, 19.749], [7.978, 9.116, 20.101], [0.438, 8.016, 13.812], [2.74, 0.664, 14.756], [9.644, 4.102, 19.491], [4.088, 4.036, 16.524], [9.758, 8.299, 12.103], [10.035, 6.322, 11.199], [1.681, 6.987, 15.508], [7.03, 6.59, 16.436], [0.289, 4.895, 9.841]]}, "notes_on_the_results": {"known_limit": "Where our DFT code holds a lanthanide's 4f shell in the core, it uses pslibrary's PAW files with an added f projector. That projector was set by agreement with VASP, so a repeat in VASP isn't wholly independent. "}, "run_times": ["melt and quench of 2 cells with the learned potential PET-MAD, 64 runs (164 atoms): 2,667 to 5,602 s each on 4 vCPUs (AMD EPYC, Intel Xeon).", "r²SCAN relaxation in our DFT code, 127 runs (164 atoms): 112 to 2,844 s each on 16 vCPUs (AMD EPYC, Intel Xeon).", "HSE06 single point in our DFT code, 4 runs (164 atoms): 563 to 2,771 s each on 16 vCPUs (AMD EPYC, Intel Xeon)."]}